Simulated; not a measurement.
{"formula": "RuRh3Al4", "space_group": "Pmmm", "property": "optical response and colour of a metal", "method": {"name": "r²SCAN", "program": "dft", "known_error": "In our tests on 21 metals, its reflectance near 633 nm missed the measured one by 4 percentage points in the median, but by 19 to 28 in copper, TiN and AuAl₂, and in an earlier test by 38 in VN."}, "notes": ["The spectrum is that of independent particles, without local fields or spin–orbit coupling. The free electrons' damping isn't calculated, but taken as 0.1 eV. The transitions between bands are smeared by 0.1 eV, and their lifetimes, which would smooth peaks and dips, are left out.", "A reflectance is a flat surface's at normal incidence, and the colour is that of its mirror reflection in daylight. They and ε are means over polarisations. The film is free-standing and has that mean ε, and the sunlight is AM1.5G. The sphere is far smaller than the wavelength, and a value for a range is a mean over photon energy.", "The lowest plasmon is taken as the first energy at which ε₁ rises through zero with an ε₂ under 2, or under 5 if that zero is sharp. The strongest peak of energy loss can lie far higher. Over 8 eV ε₁ often grazes zero, so the plasmon can be many eV wide, and another zero could have counted. Its energy hasn't been tested against measurement."], "values": {"unscreened_plasma_energy_of_free_electrons_eV": 4.88, "least_unscreened_plasma_energy_over_polarisations_eV": 4.8, "polarisation_of_plasmon_and_onset": "none, as they are those of the mean ε", "lowest_plasmon_eV": 19.92, "interband_onset_eV": null, "reflectance_percent": {"450 nm": 44, "550 nm": 46, "633 nm": 48, "650 nm": 48}, "permittivity_at_633_nm": {"ε1": 1.6, "ε2": 16}, "interband_ε2": {"0.5 eV": 22, "0.75 eV": 19, "1 eV": 20, "1.25 eV": 18, "1.5 eV": 18, "2 eV": 15, "3 eV": 12, "5 eV": 5.3}, "colour_CIELAB": {"L*": 74, "a*": 0, "b*": 2, "C*": 2}, "sunlight_absorbed_by_an_opaque_piece_percent": 47, "daylight_through_a_10_nm_film_percent": 30, "width_of_hyperbolic_range_eV": 0.0, "absorption_of_a_small_sphere_in_water_um2_per_um3": {"400 to 700 nm": 17, "700 to 1350 nm": 7.3}, "mean_interband_ε2_from_800_to_2500_nm": 19}, "structure": {"cell": {"a": 2.985, "b": 4.201, "c": 8.408}, "sites": [["Ru", "1a", 0, 0, 0], ["Rh", "1c", 0, 0, 0.5], ["Rh", "2r", 0, 0.5, 0.254], ["Al", "1f", 0.5, 0.5, 0], ["Al", "1h", 0.5, 0.5, 0.5], ["Al", "2s", 0.5, 0, 0.2454]], "relaxed_in": "r²SCAN", "starting_structure": "a calculated one from the Alexandria database"}, "ground_state": {"method": "r²SCAN", "program": "dft", "energy_above_hull_meV_per_atom": 0, "magnetic_order": "none"}, "notes_on_the_results": {"notes": ["The free electrons' plasma energy is 4.88 eV (4.8 along a, 5.0 along b and 4.8 along c). The mean ε₁ first rises through zero at 1.41 eV, but with an ε₂ of 19 that is too damped to count as a plasmon. The lowest zero that is sharp, or has little loss, is the plasmon at 19.92 eV.", "Up to 8 eV, the mean ε₂ of the transitions between bands has a local peak of 8.5 at 6.8 eV. It is already over 1 at 0.3 eV, the lowest energy that is looked at, so no onset is given. A clear window, in which it stays under 1 just above the plasmon, is looked for only where the plasmon lies under 5 eV.", "Between 0.5 and 5 eV, a small sphere of it in water absorbs with its most prominent peak at 4.72 eV, where its cross-section for each volume is 55 μm² per μm³ and ε is 0.74 + 5.8i for the polarisation that absorbs most. The sphere's plasmon needs ε₁ near −3.5 and a small ε₂.", "From 1.27 eV to 1.55 eV, ε₁ is negative for one polarisation and positive for another, and that is the widest of several such stretches. But to count as hyperbolic it has to be larger in size than ε₂ in both, and no such range is 0.05 eV wide. Within that stretch it comes nearest at 1.44 eV, where ε is −1.3 + 18i along a, 0.68 + 19i along b and 1.2 + 19i along c."]}, "run_times": {"this_property": ["r²SCAN single point with independent-particle optics (8 atoms, 576 k-points, 288-point k-mesh for the optics, 94 bands, k·p interpolation between the k-points): 85 s on 4 vCPUs (AMD EPYC)."]}}